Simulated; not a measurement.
{"formula": "Na4LiOsO6", "space_group": "C2/m", "property": "effective masses", "method": {"name": "r²SCAN without spin–orbit coupling or phonons, as the bare bands' conductivity masses, averaged over each edge's carriers at 300 K", "program": "The DFT code and BoltzTraP2 26.3.1"}, "notes": ["A carrier's mass is the harmonic mean over directions.", "The distance to the next band is the least at one k-point, among the states within 0.1 eV of the edge.", "Spin–orbit coupling on its heavy atoms can change the masses markedly.", "The moments are held in their order, which a real crystal may have lost at 300 K. Another order, even of nearly the same energy, can halve or double a heavy mass.", "The remaining notes are on the crystal's structure and ground state.", "The magnetic orders were compared without spin–orbit coupling, which is strong on Os, and can change which is lowest.", "r²SCAN can choose the wrong magnetic order, or give one to a crystal that really has none."], "caution": "Some of these results are doubtful; see the notes after them.", "structure": {"cell": {"a": 5.603, "b": 9.629, "c": 5.528, "beta": 114.81}, "sites": [["Na", "4g", 0, 0.3201, 0], ["Na", "4h", 0, 0.1689, 0.5], ["Li", "2a", 0, 0, 0], ["Os", "2d", 0, 0.5, 0.5], ["O", "4i", 0.3072, 0, 0.6993], ["O", "8j", 0.2318, 0.362, 0.7339]], "relaxed_in": "r²SCAN", "starting_structure": "a calculated one, made by putting other elements into a structure from the Materials Project or the Crystallography Open Database and relaxing it with the learned potential PET-OMat"}, "values": {"electron_mass_mₑ": 5.2, "electron_masses_by_direction_mₑ": {"at 20° from a": 2.7, "at 20° from the normal to the ab plane": 5.8, "along b": 35}, "electron_density_of_states_mass_mₑ": 9.0, "effective_density_of_conduction_states_at_300_K_per_cm3": 6.7e+20, "distance_to_the_next_conduction_band_of_its_spin_eV": 0.03, "hole_mass_mₑ": 10, "hole_masses_by_direction_mₑ": {"along b": 6.5, "at 8° from the normal to the bc plane": 8.6, "at 8° from c": 32}, "hole_density_of_states_mass_mₑ": 13, "effective_density_of_valence_states_at_300_K_per_cm3": 1.2e+21, "distance_to_the_next_valence_band_of_its_spin_eV": 1.16}, "ground_state": {"method": "r²SCAN", "program": "dft", "energy_above_hull_meV_per_atom": 7, "magnetic_order": "antiferromagnetic"}, "notes_on_the_results": {"notes": ["The gap of these bands, 0.37 eV, is well under HSE06's, 1.55, but HSE06 can overstate the gaps of such compounds, so either may be the nearer.", "The real crystal may be a metal, without these band edges.", "The magnetic cell is twice as large as the crystal's primitive cell. That folds the bands, so the next band can be the same one, brought from another wavevector.", "The remaining notes are on the crystal's structure and ground state.", "Without a U, the gap in r²SCAN of a compound with moments on an open d shell can be several times too narrow."], "on_the_method": {"known_error": "We have no test on magnets or on bands as narrow as its electrons' and holes', whose masses depend strongly on the functional, and whose real carriers often hop as small polarons."}}, "run_times": {"this_property": ["r²SCAN single point with band energies, 6 runs (24 atoms, 150 k-points, spin-polarised): from 16 s (bands at 2 k-points) to 81 s (bands at 320 k-points) on 16 vCPUs, summing to 4.2 min.", "BoltzTraP2, band interpolation and Boltzmann transport (24 atoms, 10 bands, 538 irreducible k-points): 7 s on 4 vCPUs (AMD EPYC).", "Together these used 68 vCPU-minutes."]}}